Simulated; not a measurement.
{"series": "Responses to fields and strains: HfO2 with 4 Ti on cation sites, in a cell of 32 formula units, as a (001) film", "what_changes": "the strain", "about": "These values are gathered from the members' own records, and the series may have further members that aren't given here. A pair of members is compared in the methods that have both. The methods disagree on it if two put it in opposite orders, each by more than any stated margin, and it's otherwise too close to tell if one is within that margin. Signs are counted likewise. A percentage is null where the mean size is within the margin. Agreement between methods doesn't show that they're right.", "quantities": [{"quantity": "the polar phase's static permittivity normal to the film", "methods_and_checks": ["DFT, for one domain at 0 K, from structures that the learned potential PET-MAD proposed. Each functional has its own relaxations. Against measurements, the static permittivity of stress-free cells in r²SCAN+rVV10 had errors of −31 to +145% (8 values) in HfO2 and its alloys and −11 to +27% (6 values) in ZrO2 and its alloys."], "members": [{"member": "-2%", "r²SCAN+rVV10": 23.5, "r²SCAN": 24.8, "PBEsol": 24.2, "LDA": 22.4}, {"member": "0%", "r²SCAN+rVV10": 26.6, "r²SCAN": 29.2, "PBEsol": 27.5, "LDA": 24.1}, {"member": "2%", "r²SCAN+rVV10": 33.7, "PBEsol": 34.2, "LDA": 29.1}], "agreement": {"margin": 0.3, "all methods": {"on_each_member's_sign": {"agree": 3, "disagree": 0}, "on_each_pair's_order": {"agree": 3, "disagree": 0}}, "PBEsol against r²SCAN+rVV10": {"on_each_member's_sign": {"agree": 3, "disagree": 0}, "on_each_pair's_order": {"agree": 3, "disagree": 0}, "mean_difference": 0.7, "mean_absolute_difference_as_percent_of_the_mean_size": 2.5, "mean_absolute_difference_in_changes_between_members_as_percent_of_their_mean_size": 3.9}, "LDA against r²SCAN+rVV10": {"on_each_member's_sign": {"agree": 3, "disagree": 0}, "on_each_pair's_order": {"agree": 3, "disagree": 0}, "mean_difference": -2.73, "mean_absolute_difference_as_percent_of_the_mean_size": 9.8, "mean_absolute_difference_in_changes_between_members_as_percent_of_their_mean_size": 34.3}, "r²SCAN against r²SCAN+rVV10": {"on_each_member's_sign": {"agree": 2, "disagree": 0}, "on_each_pair's_order": {"agree": 1, "disagree": 0}, "mean_difference": 1.95, "mean_absolute_difference_as_percent_of_the_mean_size": 7.8, "mean_absolute_difference_in_changes_between_members_as_percent_of_their_mean_size": 41.9}}}, {"quantity": "the polar phase's e33, in C/m²", "methods_and_checks": ["DFT, for one domain at 0 K, from structures that the learned potential PET-MAD proposed. Each functional has its own relaxations. Signs are for an axis along the polarisation, as counted from the fluorite structure. This quantity wasn't checked against measurements in HfO2 or ZrO2."], "members": [{"member": "-2%", "r²SCAN+rVV10": -0.72, "r²SCAN": -0.69, "PBEsol": -0.64, "LDA": -0.79}, {"member": "0%", "r²SCAN+rVV10": -1.89, "r²SCAN": -2.12, "PBEsol": -1.81, "LDA": -1.6}, {"member": "2%", "r²SCAN+rVV10": -3.13, "PBEsol": -2.82, "LDA": -2.75}], "agreement": {"margin": 0.015, "all methods": {"on_each_member's_sign": {"agree": 3, "disagree": 0}, "on_each_pair's_order": {"agree": 3, "disagree": 0}}, "PBEsol against r²SCAN+rVV10": {"on_each_member's_sign": {"agree": 3, "disagree": 0}, "on_each_pair's_order": {"agree": 3, "disagree": 0}, "mean_difference": 0.157, "mean_absolute_difference_as_percent_of_the_mean_size": 8.2, "mean_absolute_difference_in_changes_between_members_as_percent_of_their_mean_size": 9.5}, "LDA against r²SCAN+rVV10": {"on_each_member's_sign": {"agree": 3, "disagree": 0}, "on_each_pair's_order": {"agree": 3, "disagree": 0}, "mean_difference": 0.2, "mean_absolute_difference_as_percent_of_the_mean_size": 12.9, "mean_absolute_difference_in_changes_between_members_as_percent_of_their_mean_size": 18.7}, "r²SCAN against r²SCAN+rVV10": {"on_each_member's_sign": {"agree": 2, "disagree": 0}, "on_each_pair's_order": {"agree": 1, "disagree": 0}, "mean_difference": -0.1, "mean_absolute_difference_as_percent_of_the_mean_size": 10.0, "mean_absolute_difference_in_changes_between_members_as_percent_of_their_mean_size": 22.2}}}, {"quantity": "the polar phase's d33 with its plane clamped, in pm/V", "methods_and_checks": ["DFT, for one domain at 0 K, from structures that the learned potential PET-MAD proposed. Each functional has its own relaxations. Signs are for an axis along the polarisation, as counted from the fluorite structure. This quantity wasn't checked against measurements in HfO2 or ZrO2."], "members": [{"member": "-2%", "r²SCAN+rVV10": -1.67, "r²SCAN": -1.63, "PBEsol": -1.55, "LDA": -1.82}, {"member": "0%", "r²SCAN+rVV10": -5.01, "r²SCAN": -5.8, "PBEsol": -5.03, "LDA": -4.07}, {"member": "2%", "note": "Its own record lists a doubt. The polar phase's softest strain has a modulus of 39 GPa in r²SCAN+rVV10, 35 GPa in PBEsol and 58 GPa in LDA, so the constants d that involve it are uncertain.", "r²SCAN+rVV10": -9.0, "PBEsol": -8.41, "LDA": -8.31}], "agreement": {"margin": 0.05, "all methods": {"on_each_member's_sign": {"agree": 3, "disagree": 0}, "on_each_pair's_order": {"agree": 3, "disagree": 0}}, "PBEsol against r²SCAN+rVV10": {"on_each_member's_sign": {"agree": 3, "disagree": 0}, "on_each_pair's_order": {"agree": 3, "disagree": 0}, "mean_difference": 0.23, "mean_absolute_difference_as_percent_of_the_mean_size": 4.7, "mean_absolute_difference_in_changes_between_members_as_percent_of_their_mean_size": 8.3}, "LDA against r²SCAN+rVV10": {"on_each_member's_sign": {"agree": 3, "disagree": 0}, "on_each_pair's_order": {"agree": 3, "disagree": 0}, "mean_difference": 0.493, "mean_absolute_difference_as_percent_of_the_mean_size": 11.4, "mean_absolute_difference_in_changes_between_members_as_percent_of_their_mean_size": 14.9}, "r²SCAN against r²SCAN+rVV10": {"on_each_member's_sign": {"agree": 2, "disagree": 0}, "on_each_pair's_order": {"agree": 1, "disagree": 0}, "mean_difference": -0.375, "mean_absolute_difference_as_percent_of_the_mean_size": 12.4, "mean_absolute_difference_in_changes_between_members_as_percent_of_their_mean_size": 24.9}}}, {"quantity": "the monoclinic phase's static permittivity normal to the film, with its long axis (when stress-free) along the film's normal and its twofold axis in the film's plane", "methods_and_checks": ["DFT, for one domain at 0 K, from structures that the learned potential PET-MAD proposed. Each functional has its own relaxations. Against measurements, the static permittivity of stress-free cells in r²SCAN+rVV10 had errors of −31 to +145% (8 values) in HfO2 and its alloys and −11 to +27% (6 values) in ZrO2 and its alloys."], "members": [{"member": "-2%", "r²SCAN+rVV10": 15.5, "r²SCAN": 15.9, "PBEsol": 16.1, "LDA": 15.3}, {"member": "0%", "r²SCAN+rVV10": 16.0, "r²SCAN": 16.4, "PBEsol": 16.6, "LDA": 15.7}], "agreement": {"margin": 0.2, "all methods": {"on_each_member's_sign": {"agree": 2, "disagree": 0}, "on_each_pair's_order": {"agree": 1, "disagree": 0}}, "r²SCAN against r²SCAN+rVV10": {"on_each_member's_sign": {"agree": 2, "disagree": 0}, "on_each_pair's_order": {"agree": 1, "disagree": 0}, "mean_difference": 0.4, "mean_absolute_difference_as_percent_of_the_mean_size": 2.5, "mean_absolute_difference_in_changes_between_members_as_percent_of_their_mean_size": 0.0}, "PBEsol against r²SCAN+rVV10": {"on_each_member's_sign": {"agree": 2, "disagree": 0}, "on_each_pair's_order": {"agree": 1, "disagree": 0}, "mean_difference": 0.6, "mean_absolute_difference_as_percent_of_the_mean_size": 3.8, "mean_absolute_difference_in_changes_between_members_as_percent_of_their_mean_size": 0.0}, "LDA against r²SCAN+rVV10": {"on_each_member's_sign": {"agree": 2, "disagree": 0}, "on_each_pair's_order": {"agree": 1, "disagree": 0}, "mean_difference": -0.25, "mean_absolute_difference_as_percent_of_the_mean_size": 1.6, "mean_absolute_difference_in_changes_between_members_as_percent_of_their_mean_size": 20.0}}}, {"quantity": "the tetragonal phase's static permittivity normal to the film, with its fourfold axis in the film's plane", "methods_and_checks": ["DFT, for one domain at 0 K, from structures that the learned potential PET-MAD proposed. Each functional has its own relaxations. Against measurements, the static permittivity of stress-free cells in r²SCAN+rVV10 had errors of −31 to +145% (8 values) in HfO2 and its alloys and −11 to +27% (6 values) in ZrO2 and its alloys."], "members": [{"member": "0%", "note": "In every method the tetragonal cell has distorted with the cell's own period, and only 46 to 50% of the Hf and Zr that could have eight bonds keep them. That can halve its permittivity.", "r²SCAN+rVV10": 51.8, "r²SCAN": 47.5, "PBEsol": 48.4, "LDA": 44.7}, {"member": "2%", "note": "In every method the tetragonal cell has distorted with the cell's own period, and only 14 to 36% of the Hf and Zr that could have eight bonds keep them. That can halve its permittivity.", "r²SCAN+rVV10": 38.1, "r²SCAN": 32.3, "PBEsol": 33.5, "LDA": 37.3}], "agreement": {"margin": 0.4, "all methods": {"on_each_member's_sign": {"agree": 2, "disagree": 0}, "on_each_pair's_order": {"agree": 1, "disagree": 0}}, "r²SCAN against r²SCAN+rVV10": {"on_each_member's_sign": {"agree": 2, "disagree": 0}, "on_each_pair's_order": {"agree": 1, "disagree": 0}, "mean_difference": -5.05, "mean_absolute_difference_as_percent_of_the_mean_size": 11.2, "mean_absolute_difference_in_changes_between_members_as_percent_of_their_mean_size": 10.9}, "PBEsol against r²SCAN+rVV10": {"on_each_member's_sign": {"agree": 2, "disagree": 0}, "on_each_pair's_order": {"agree": 1, "disagree": 0}, "mean_difference": -4.0, "mean_absolute_difference_as_percent_of_the_mean_size": 8.9, "mean_absolute_difference_in_changes_between_members_as_percent_of_their_mean_size": 8.8}, "LDA against r²SCAN+rVV10": {"on_each_member's_sign": {"agree": 2, "disagree": 0}, "on_each_pair's_order": {"agree": 1, "disagree": 0}, "mean_difference": -3.95, "mean_absolute_difference_as_percent_of_the_mean_size": 8.8, "mean_absolute_difference_in_changes_between_members_as_percent_of_their_mean_size": 46.0}}}]}